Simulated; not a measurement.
{"formula": "Mn2O3", "space_group": "C2/c", "property": "refractive index and optical absorption", "method": {"name": "r²SCAN+U by independent particles, moved to HSE06's gap, without excitons, local fields, phonons or spin–orbit coupling", "program": "dft", "known_error": "We have no test on magnets, and in our tests on 54 other crystals with direct gaps over 1.2 eV, it missed the refractive index measured below the gap by 3% on average."}, "notes": ["The onsets share the error of HSE06's gap. In our tests on 44 magnetic insulators of 3d metals, HSE06 missed the measured gap, mostly an edge of absorption, by 0.7 eV on average, and was usually too wide.", "Coordinates of k are in the reciprocal axes of the conventional cell.", "The remaining notes are on the crystal's structure and ground state.", "In our tests on oxides, the gap in r²SCAN with a U missed measured ones by 0.5 eV on average, and was about as often too wide as too narrow.", "r²SCAN+U can choose the wrong magnetic order, or give one to a crystal that really has none."], "caution": "Some of these results are doubtful; see the notes after them.", "structure": {"cell": {"a": 8.312, "b": 5.408, "c": 5.386, "beta": 120.97}, "sites": [["Mn", "8f", 0.0944, 0.2461, 0.0465], ["O", "4e", 0, 0.4131, 0.25], ["O", "8f", 0.1535, 0.1212, 0.7563]], "relaxed_in": "r²SCAN+U (U = 1.7 eV on Mn)", "starting_structure": "a calculated one from the Materials Project"}, "values": {"refractive_index_at_long_wavelengths": 2.41, "electronic_permittivity": 5.8, "refractive_index_at_589_nm": 2.62, "refractive_index_at_589_nm_by_polarisation": {"along b": 2.41, "at 60° from a": 2.61, "at 29° from c": 2.83}, "birefringence_at_long_wavelengths": 0.34, "birefringence_at_589_nm": 0.422, "abbe_number": null, "onset_of_direct_absorption_at_1_per_μm_eV": 2.57, "onset_above_band_gap_eV": 0.09, "onset_of_direct_absorption_at_10_per_μm_eV": 2.87, "direct_absorption_at_589_nm_per_μm": 0, "efficiency_of_an_ideal_solar_cell_0.5_μm_thick_by_direct_absorption_percent": 10.5}, "measured": ["Measured on Mn2O3 (bixbyite, Ia-3): refractive index 2.45 (at 589 nm).", "Measured on Mn2O3 (phase not stated): refractive index 2.35.", "Measured on Mn2O3 (Ia-3): refractive index 2.33 (at 589 nm, only one index listed)."], "ground_state": {"method": "r²SCAN+U", "program": "dft", "energy_above_hull_meV_per_atom": 42, "magnetic_order": "antiferromagnetic"}, "notes_on_the_results": {"notes": ["Every transition is moved up by 1.42 eV, which makes the least direct gap 2.57 eV, as in HSE06. The band gap in HSE06 is 2.47 eV, and without phonons nothing is absorbed between the two.", "The transition across r²SCAN+U's least direct gap, at the zone-boundary point k = (1, 0, 0), is weak: its Kane energy 2|p|²/m is 0.06 eV, as a mean over polarisations. No transition at that point up to 3.0 eV higher has a mean Kane energy of 1 eV.", "Some polarisation reaches 1 per μm at 2.57 eV, and at 2.83 eV all of them do, a spread of 0.26 eV. The first polarisation lies along b and the last at 50° from a, 90° apart.", "Up to 10 eV, the mean ε₂, smoothed by 0.1 eV, has peaks of 5.1 at 3.4 eV, 6.0 at 5.4 eV, 6.4 at 6.4 eV and 4.9 at 8.0 eV.", "The mean index rises by 0.3341 from 656 to 486 nm, for an Abbe number of 4.9, which doesn't count, since the crystal absorbs at or near those wavelengths.", "Sunlight (AM1.5G) offers 6.5 mA/cm² above the band gap of 2.47 eV, of which a film 500 nm thick on a mirror, with no reflection at its front, absorbs 5.3 by direct transitions. With only the radiative loss of a perfect absorber with that gap, a film's efficiency would be 10.5%. That is as uncertain as the absorption near the edge.", "The shift exceeds the gap that it corrects, so the strength of the absorption near the edge is uncertain. Where that absorption is strong, the index is uncertain too, even at long wavelengths. In a magnet one shift for all transitions is crude, and those within an ion's own shell, which colour many such crystals, are missing.", "The remaining notes are on the crystal's structure and ground state.", "The crystal lies 42 meV per atom above another structure of this formula, a measured one (COD 9007520) in space group Pbca."]}, "run_times": {"this_property": ["HSE06 single point with band energies (10 atoms, 75 k-points, bands at 7 k-points, spin-polarised): 25 s on 16 vCPUs (AMD EPYC).", "r²SCAN+U single point with independent-particle optics (10 atoms, 392 k-points, 94 bands, k·p interpolation between the k-points, spin-polarised): 65 s on 16 vCPUs (AMD EPYC).", "r²SCAN+U single point with independent-particle optics (10 atoms, 392 k-points, 1 k-point for the optics, 33 empty bands, spin-polarised): 45 s on 16 vCPUs (AMD EPYC).", "Together these used 36 vCPU-minutes."]}}